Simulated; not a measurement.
{"formula": "Li2GeSiS4", "space_group": "Pmn2_1", "property": "spin–orbit splittings at the band edges", "method": {"name": "r²SCAN with spin–orbit coupling", "program": "dft", "known_error": "In our tests on 11 semiconductors with no atom heavier than tellurium, r²SCAN's split-off energies were typically 5% under the measured ones (in Carrier and Wei, arXiv:cond-mat/0403409), while its gaps are usually too narrow, and its spin splittings have had only one test against measurement (Sakano et al., arXiv:1205.3005)."}, "notes": ["The bands, and so the gap, were made self-consistent with spin–orbit coupling, with no atom moved.", "Coordinates of k are in the reciprocal axes of the conventional cell.", "The remaining notes are on the crystal's structure and ground state.", "The gap in r²SCAN is typically 20 to 30% too narrow, by our tests."], "values": {"r²SCAN_gap_without_the_coupling_eV": 2.0, "r²SCAN_gap_with_the_coupling_eV": 2.0, "valence_top_at": "zone-boundary point k = (0.5, 0.5, 0.5)", "conduction_bottom_at": "zone-boundary point k = (0, 0.5, 0)", "valence_spin_splitting_meV": 0, "valence_spin_splitting_coefficient_α_eV_Å": "under 0.05", "conduction_spin_splitting_meV": 0, "conduction_spin_splitting_coefficient_α_eV_Å": "under 0.05"}, "structure": {"cell": {"a": 8.799, "b": 6.378, "c": 5.806}, "sites": [["Li", "4b", 0.2469, 0.1842, 0], ["Ge", "2a", 0, 0.7151, 0.0104], ["Si", "2a", 0, 0.3431, 0.4819], ["S", "2a", 0, 0.3528, 0.1088], ["S", "2a", 0, 0.6645, 0.5949], ["S", "4b", 0.2028, 0.1926, 0.5815]], "relaxed_in": "r²SCAN", "starting_structure": "a calculated one from the Alexandria database"}, "ground_state": {"method": "r²SCAN", "program": "dft", "energy_above_hull_meV_per_atom": 33, "magnetic_order": "none"}, "notes_on_the_results": {"notes": ["Without the coupling, neither edge is a threefold level that lies clear of the other bands, so no split-off energy is given.", "Spins at the valence edge: the band's two branches lie within 1 meV of each other. Near the zone-boundary point k = (0.5, 0.5, 0.5) they have no splitting that is linear in k, or one with a coefficient under 0.05 eV Å.", "Spins at the conduction edge: the band's two branches lie within 1 meV of each other. Near the zone-boundary point k = (0, 0.5, 0) they have no splitting that is linear in k, or one with a coefficient under 0.05 eV Å. The fit gives about 0.015, which is too small to be resolved here."]}, "run_times": {"this_property": ["r²SCAN+SOC single point with band energies (16 atoms, 36 k-points, with a search for the band edges over many further k-points): 1.8 min on 16 vCPUs (Intel Xeon)."]}}